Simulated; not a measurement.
{"step": "Ru(C2H5)Cp(CO)2* → Ru(C2H4)Cp(CO)2* + H*", "covered_by": "NH*, 6 in the cell, or 3.8 a nm²", "abbreviations": {"Cp": "cyclopentadienyl, C5H5"}, "face": "Ru(0001)", "about": "Part of a network of reactions for the thermal atomic layer deposition of Ru on itself. The slab was cut from the crystal at rev-vdW-DF2's lattice (a = 2.711, c = 4.276 Å), and is 6.4 Å thick, with its lowest 50% of atoms held. In rev-vdW-DF2's tests of this slab with Cl, CO and an adatom, a finer k-mesh than the energies' moved an energy of adsorption by up to 0.01 eV (0.5%), a wider cell (where the site was the same) by 0.01 eV (0.6%), and more held layers by 0.07 eV (3.3%), where the percentages are of those energies' mean size.", "method": "Plane-wave PAW DFT in our DFT code. rev-vdW-DF2 made the structures and vibrations, from starts that learned potentials proposed, and r²SCAN+rVV10, optB88-vdW and RPBE are single points on those structures. optB88-vdW is close kin to rev-vdW-DF2, so their agreement shows little. RPBE has no dispersion, so it binds large fragments too weakly, to the slab and to each other. A star marks what is adsorbed. Energies are electronic, with no zero-point energy unless they say so. PET-MAD ran with D3 dispersion. The slab is Ru100, with its lowest 50 atoms held, in a cell of 1.59 nm² by 25 Å, with a dipole correction. Its k-mesh is 2×2 shifted for structures and 3×3 shifted for energies, which are extrapolated from a Gaussian smearing of 0.2 eV. Each energy had a search for lower electronic states. rev-vdW-DF2's also tested for a magnet, and the other methods have spin only where it found one. In a bond or a structure the slab's atoms are marked (s) and the layer's (l), and z is from the slab's highest atom under the layer alone. Atoms count as bonded within 1.22 times the sum of their covalent radii plus 0.1 Å, and hollows of different stacking aren't told apart. Wavenumbers are with the slab held still, so by the reduced mass the stretch of a bond to one of its atoms is too low, by up to about half where that atom is much the lighter. The layer is held still too, so the stretch of a heavy atom's bond to one of its light atoms can be several times too low. The layer's copies are spectators, and whatever the equation names is added to them. Every structure has that same count, which stay whole on the slab but are arranged anew, and its energy is taken against the layer alone, as its own search arranged it, which needn't be the lowest way. What is added can squeeze the spectators into the rest of a small cell, which can cost more than on a wide face at this coverage. Only a metal atom that is added, bare or in a complex, may bond to spectators, and not if one of its ligands is their like. Any other bond to one counts as another species, and so as another step. Whether such a layer would form, or last at a process's temperature, isn't tested here. Each reactant and product is at its lowest found, in a cell of its own with the whole layer. But Ru(C2H5)Cp(CO)2* was sought by landing the free molecule, so a lower form may lie behind a barrier. A path may pass through such a form, and the values still count from the given one.", "the_layer_alone_in_rev-vdW-DF2": {"copies_by_their_bonds": {"N to 3 Ru": 6}}, "search": "The learned potential PET-MAD began 18 scans and 40 guesses with the bonds half made, tried tops in 64 further arrangements of the spectators, and refined the lowest. DFT tried 3 of its lowest paths, and a lower one may exist. Moves between sites, of the spectators too, are taken to be faster than the step.", "known_errors": ["Against 15 barriers of small molecules on Ru, Rh, Ir and NiAl, derived from measurements (three are those of functionals that match molecular beams, one of them RPBE), the mean absolute error was 0.41 eV (46% of the mean size) in rev-vdW-DF2, 0.50 (55%) in r²SCAN+rVV10, 0.35 (39%) in optB88-vdW and 0.16 (18%) in RPBE. On average rev-vdW-DF2 put the 7 from the gas 0.56 eV (77%) too low, the 5 splittings on the surface 0.29 eV (31%) too low and the 3 recombinations 0.28 eV (22%) too high. In rev-vdW-DF2, 29 differences between them of over 0.2 eV (0.87 on average) were 58% off, and 86% had the right sign. So rev-vdW-DF2 missed our pass mark (0.2 eV and 25%, with differences under 50% off and 85% right in sign). RPBE met it. Trends between faces are barely tested. No measured case had a halogen, a precursor or a large ligand, or was on Mo or a silicide.", "In all 26 whole reactions that were checked against tabulated enthalpies (of metal halides, carbonyls and RuO₄), all four methods put the way from the gaseous precursor to the film too far uphill, by a mean 1.6 to 1.9 eV a molecule (47% to 57% of the mean size). Their spread doesn't show this error, and how it's shared among the steps is unknown.", "That check is of clean faces. Among spectators only two values were checked, water's binding among O on Ru and CO's barrier to burning among O on Rh (with 0.44 of a layer, against the measured 0.5), and the mean absolute error was 0.18 eV (20% of the mean size) in rev-vdW-DF2, 0.33 (37%) in r²SCAN+rVV10, 0.18 (21%) in optB88-vdW and 0.27 (30%) in RPBE. These are too few for a pass.", "A lower arrangement may exist. A fragment that is no step's reactant has seldom had such a start.", "Of 161 random states and tops on covered faces, a search twice as long from another seed found one lower by over 0.1 eV for 29 (18%), by 1.12 eV at most, and only a higher one for 25. It found one for 1 of the 2 that had none.", "In 14 random cases with no spin in the narrower cells, VASP's r²SCAN+rVV10 gave the saddles' heights over their two ends within 0.008 eV of this program's on average (1.0% of their mean size), and 0.04 eV at worst."], "outcome": "The top is a saddle that was converged on DFT's forces, with a negative curvature along its mode. DFT relaxations from its two sides gave the structures before and after it. Those could stop at 0.05 eV/Å, so either may be a shelf and no true minimum.", "top_above_the_reactants_eV": {"covered": {"rev-vdW-DF2": 0.92, "r²SCAN+rVV10": 0.93, "optB88-vdW": 1.03, "RPBE": 1.08, "range": "0.16 eV, 16% of their mean size (0.11 eV without RPBE)"}, "clean": {"rev-vdW-DF2": 0.7, "r²SCAN+rVV10": 0.72, "optB88-vdW": 0.76, "RPBE": 0.98}}, "top_above_the_free_molecule_eV": {"covered": {"rev-vdW-DF2": -1.42, "r²SCAN+rVV10": -1.83, "optB88-vdW": -1.22, "RPBE": 1.38, "range": "3.21 eV, 219% of their mean size (0.61 eV without RPBE)", "signs": "differ, but only by RPBE's"}, "clean": {"rev-vdW-DF2": -2.11, "r²SCAN+rVV10": -2.6, "optB88-vdW": -1.88, "RPBE": 0.64}}, "rise_of_the_top_from_the_clean_face_eV": {"rev-vdW-DF2": 0.69, "r²SCAN+rVV10": 0.77, "optB88-vdW": 0.66, "RPBE": 0.74, "range": "0.11 eV, 15% of their mean size (0.11 eV without RPBE)", "signs": "agree"}, "entrance": "PET-MAD pressed the molecule through the layer onto the slab and lifted it off in several ways, and DFT relaxed only the highest point of the lowest one or two, with the height of its centre held and springs that keep its bonds from stretching far, which can raise it. A point whose layer then moved by over 0.8 Å is passed over, so the easiest way in may be lower. It lay 3.7 Å from the slab, and at -0.41 eV against the free molecule in rev-vdW-DF2. So no clear barrier over the gas was seen, but the potential may hide one further in.", "rates": {"about": "By transition-state theory, at kT/h over the highest in free energy of the top and the two sides, with no tunnelling, diffusion or count of equivalent paths. Where two fragments meet, a constant is per site, and is to be multiplied by both coverages. The adsorbate's atoms vibrate harmonically on a rigid slab, with imaginary modes and those under 50 cm⁻¹ raised to that, which understates the entropy of what is loosely bound. They leave out the layer's own vibrations and the entropy of its arrangements. The products apart have no energy here, so no rise to them is counted.", "°C": [200, 300, 400], "forward": {"rev-vdW-DF2_zero_point_change_to_the_top_eV": -0.19, "rev-vdW-DF2_prefactor_over_the_top_at_300_°C_per_s": "4.7e+12", "log10_rate_constant_per_s": {"rev-vdW-DF2": [4.9, 6.3, 7.3], "r²SCAN+rVV10": [4.8, 6.2, 7.3], "optB88-vdW": [3.7, 5.3, 6.5], "RPBE": [3.1, 4.8, 6.1], "range": [1.8, 1.5, 1.2], "range_without_RPBE": [1.2, 1.0, 0.8]}}, "from_the_gas": {"about": "Of an ideal gas that is trapped at every collision, and then either leaves or takes this step, on 15 sites a nm². It assumes a free way to where the path begins, which may be a ready hole in the layer, so the real chance may be orders of magnitude lower.", "collisions_per_site_and_s_at_10_Pa": [5100.0, 4600.0, 4300.0], "log10_chance_per_collision_if_the_way_in_is_free": {"rev-vdW-DF2": [0.0, 0.0, 0.0], "r²SCAN+rVV10": [0.0, 0.0, 0.0], "optB88-vdW": [0.0, 0.0, 0.0], "RPBE": [-19.9, -17.6, -15.9], "range": [19.9, 17.6, 15.9], "range_without_RPBE": [0.0, 0.0, 0.0]}}}, "in_rev-vdW-DF2": {"apart": {"Ru(C2H5)Cp(CO)2*": "Ru to 2 Ru; C to 3 Ru; O to 1 Ru (×2); C to 2 Ru"}, "along_the_path": {"before": {"eV_against_the_top_on_the_structures_mesh": -0.68, "parting_C5–H6_Å": 1.11, "bonded": "Ru to 2 Ru; C to 2 Ru; O to 1 Ru (×2); C to 3 Ru"}, "top": {"eV_against_the_top_on_the_structures_mesh": 0.0, "parting_C5–H6_Å": 1.57, "bonded": "Ru to 2 Ru; C to 1 Ru; H to 1 Ru; C to 2 Ru; O to 1 Ru (×2); C to 3 Ru"}, "after": {"eV_against_the_top_on_the_structures_mesh": -0.53, "parting_C5–H6_Å": 2.65, "bonded": "Ru to 3 Ru; C to 2 Ru; H to 3 Ru; C to 3 Ru (×2); O to 1 Ru (×2)"}}, "at_the_top": {"bonds_to_the_slab_Å": {"Ru1–Ru(s)": [2.79, 2.79], "C5–Ru(s)": [2.34], "H6–Ru(s)": [1.74], "C19–Ru(s)": [1.98, 2.52], "O20–Ru(s)": [2.32], "C21–Ru(s)": [2.06, 2.16, 2.4], "O22–Ru(s)": [2.18]}, "own_bonds_Å": {"Ru1–C2": 2.21, "C2–C5": 1.52, "Ru1–C9": 2.35, "Ru1–C11": 2.3, "C9–C11": 1.43, "Ru1–C13": 2.23, "C11–C13": 1.42, "Ru1–C15": 2.22, "C13–C15": 1.44, "Ru1–C17": 2.3, "C9–C17": 1.42, "C15–C17": 1.43, "Ru1–C19": 2.01, "C19–O20": 1.23, "Ru1–C21": 2.1, "C21–O22": 1.28}, "bader_charge_e": -1.07, "bader_charges_e": {"Ru1": 0.69, "C2": -0.12, "C5": -0.15, "C9": -0.09, "C11": -0.09, "C13": -0.09, "C15": -0.1, "C17": -0.09, "C19": 0.54, "O20": -1.12, "C21": 0.32, "O22": -1.07}, "work_function_eV": {"the_layer_alone": 4.18, "with_it": 3.73}, "wavenumbers_cm-1": "980i 47 54 66 101 127 144 145 157 181 217 271 280 292 300 303 322 327 344 369 388 421 424 461 503 566 573 598 709 759 785 807 813 820 825 891 896 956 985 992 999 1028 1033 1046 1106 1122 1194 1238 1268 1334 1344 1376 1399 1403 1410 1502 1593 2902 2914 2948 2971 3076 3126 3140 3148 3156", "to_the_nearest_spectators_Å": ["O20–N(l) 3.20", "H6–N(l) 3.26", "H10–N(l) 3.44"], "structure_Å": "Ru1 0.00 0.00 2.36; C2 -1.27 -1.69 3.02; H3 -1.62 -1.35 4.01; H4 -0.57 -2.53 3.17; C5 -2.50 -2.13 2.25; H6 -1.76 -3.05 1.22; H7 -3.25 -1.33 2.21; H8 -2.97 -3.00 2.74; C9 1.63 1.54 3.08; H10 2.35 2.05 2.44; C11 1.83 0.28 3.73; H12 2.69 -0.37 3.60; C13 0.67 -0.02 4.49; H14 0.52 -0.91 5.10; C15 -0.27 1.05 4.30; H16 -1.26 1.13 4.75; C17 0.33 2.01 3.43; H18 -0.13 2.93 3.07; C19 -1.68 0.86 1.66; O20 -2.47 1.69 2.10; C21 1.04 -1.54 1.40; O22 2.00 -2.18 1.94; Ru(s) -1.37 -0.05 -0.07; Ru(s) 1.33 -0.01 -0.09; Ru(s) -2.73 -2.39 -0.06; Ru(s) -2.73 2.28 -0.13; Ru(s) -0.05 -2.42 -0.11; Ru(s) 2.68 -2.40 -0.13; N(l) -5.38 0.77 1.16; N(l) -1.28 -6.27 1.18; N(l) 5.29 0.76 1.20"}}, "notes": ["In RPBE the reactant lies above the free molecule at this structure, so barriers and rates from that state mean little there."], "run_times": ["a search for a fragment's layers with the learned potential PET-MAD (162 atoms): 2,599 s on 16 vCPUs (AMD EPYC).", "anneals by molecular dynamics, and relaxations with a learned potential, and not DFT (112 atoms): 93 s on one shared H100.", "relaxations with a learned potential, and not DFT (112 atoms): 1 s on one shared H100.", "rev-vdW-DF2 relaxation of a slab in our DFT code, 4 runs (112 atoms): 84 to 139 s each on 16 vCPUs (AMD EPYC).", "rev-vdW-DF2 single point on a slab in our DFT code, with a search for lower electronic states, 4 runs (112 to 134 atoms): 97 to 1,392 s each on 16 vCPUs (AMD EPYC).", "a search for a fragment's poses with the learned potential PET-MAD (122 atoms): 853 s on 16 vCPUs (AMD EPYC).", "a search for a step's saddles with the learned potential PET-MAD, 2 runs (122 to 134 atoms): 1,455 to 1,619 s each on 16 vCPUs (AMD EPYC).", "a search for a fragment's poses among spectators with the learned potential PET-MAD (134 atoms): 1,417 s on 16 vCPUs (AMD EPYC).", "rev-vdW-DF2 search for a saddle and its ends in our DFT code, with the learned potential PET-MAD choosing the steps (134 atoms): 3,367 s on 16 vCPUs (Intel Xeon).", "r²SCAN+rVV10 single point on a slab in our DFT code, with a search for lower electronic states, 2 runs (112 to 134 atoms): 444 s each on 16 vCPUs (AMD EPYC).", "optB88-vdW single point on a slab in our DFT code, with a search for lower electronic states, 2 runs (112 to 134 atoms): 148 to 256 s each on 16 vCPUs (AMD EPYC, Intel Xeon).", "RPBE single point on a slab in our DFT code, with a search for lower electronic states, 2 runs (112 to 134 atoms): 89 to 122 s each on 16 vCPUs (AMD EPYC).", "rev-vdW-DF2 force constants of an adsorbate by finite differences in our DFT code, 4 runs (134 atoms): 1,016 to 3,250 s each on 16 vCPUs (AMD EPYC, Intel Xeon)."]}